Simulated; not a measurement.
{"formula": "MgSiO3", "space_group": "P2_1/c", "property": "point defect", "of": {"defect": "P on Si's site", "site": ["Si", "4e", 0.0536, 0.1629, 0.825]}, "method": {"name": "DD-RSH-CAM supercell at one k-point, with the atoms relaxed from where r²SCAN left them after a search in PBEsol, and corrected for its size, with r²SCAN's changes of energy in a larger supercell of 160 atoms", "program": "VASP 6.6.1, with our DFT code for the band gap and the permittivities, and pydefect 0.10.1 for the correction", "known_error": "Seventeen donors' levels were 0.19 eV from measured ones on average, but the six deeper than 0.1 eV were 0.4 off and the worst 1.7; those tests had no larger supercell and no relaxation in the hybrid."}, "notes": ["Only the nearest neighbours are listed, so longer bonds may be left out. An element's sites are numbered in the order in which the structure lists them.", "In our tests on nine oxides of Zn, Cd or main-group metals, DD-RSH-CAM's gap was always wider than the measured one, by 0.7 eV on average. So this gap may be too wide, and levels may lie nearer one edge or both than is given.", "The remaining notes are on the crystal's structure and ground state.", "The gap in r²SCAN is typically 20 to 30% too narrow, by our tests."], "structure": {"cell": {"a": 9.375, "b": 8.81, "c": 5.166, "beta": 103.28}, "sites": [["Mg", "4e", 0.2441, 0.0127, 0.4573], ["Mg", "4e", 0.2489, 0.6536, 0.4652], ["Si", "4e", 0.0536, 0.1629, 0.825], ["Si", "4e", 0.4567, 0.159, 0.2527], ["O", "4e", 0.1057, 0.193, 0.1543], ["O", "4e", 0.1239, 0.6604, 0.7474], ["O", "4e", 0.1344, 0.0176, 0.7447], ["O", "4e", 0.3665, 0.6604, 0.1797], ["O", "4e", 0.3769, 0.5009, 0.6979], ["O", "4e", 0.3938, 0.2185, 0.5115]], "relaxed_in": "r²SCAN", "starting_structure": "a measured one from the Crystallography Open Database"}, "values": {"host_band_gap_eV": 9.31, "stable_charges": [1, -1], "transition_levels": [{"charges": "+1/-1", "above_valence_band_eV": 6.89, "below_conduction_band_eV": 2.42}]}, "ground_state": {"method": "r²SCAN", "program": "our DFT code", "energy_above_hull_meV_per_atom": 0, "magnetic_order": "none"}, "notes_on_the_results": {"notes": ["Charges from +1 to −1 were calculated, in a supercell of 80 atoms whose images lie 9.6 Å apart. There, at one mean-value k-point, away from Γ, VASP relaxed 32 defect structures with PBEsol, and then, with r²SCAN, the best at each charge that the defect held. A relaxation stops, often at its first step in the second functional, once it is predicted to gain under 4 meV more in the first or 8 meV in the second, and that gain is counted. One that runs out of steps may have up to 50 meV left. The size correction (after Kumagai and Oba) uses a static permittivity of 6.0 to 7.5 by axis. Each of two sites of Si had its own search through the charges. The numbers here are for the site Si1, on which the defect costs least in r²SCAN, to within 0.05 eV, at a charge of −1.", "VASP then relaxed the perfect cell and three of the defect's structures in DD-RSH-CAM, on the same lattice. The perfect cell's atoms moved by up to 0.10 Å, which gained 0.49 eV, and the defect's structures were given the same moves beforehand. The valence-band top is the perfect cell's highest level, moved by r²SCAN's step from its k-point to the true top. The gap of 9.31 eV is DD-RSH-CAM's by our DFT code on r²SCAN's structure, plus the 0.14 eV by which relaxing widened it at the cell's k-point. DD-RSH-CAM's share of exact exchange falls from 100% at short range to 37% at long range, which is the inverse of the crystal's electronic permittivity, and is half way between at 0.3 Å.", "With r²SCAN, VASP also relaxed the states that are stable or nearly so in a larger supercell, of 160 atoms whose images lie 12.3 Å apart, and corrected them likewise. That changed their energies by −0.01 eV at +1, −0.06 eV at 0 and −0.13 eV at −1. DD-RSH-CAM wasn't run in that cell, and its energies at those charges are given the same changes.", "As the Fermi level rises through the gap, the defect's charge goes from +1 to −1. (+1/−1) lies 6.89 eV above the valence-band top and 2.42 eV below the conduction-band bottom. It takes more than one electron at once (negative U), and there the charge 0 lies 0.80 eV higher.", "Counting from the valence-band top, the study from r²SCAN's energies, in HSE06's gap of 6.7 eV, has (+1/−1) at 4.88 eV. That puts (+1/−1) 1.84 eV below HSE06's conduction-band bottom.", "At a charge of +1, it has 4 O at 1.49 to 1.55 Å, where Si had 4 O at 1.58 to 1.65 Å. At a charge of −1, it has 3 O at 1.57 to 1.62 Å, where Si had 4 O at 1.58 to 1.65 Å (of which 1 O is now 2.63 Å away), and one O atom has moved 1.1 Å away from the defect's site.", "The defect's own relaxation in DD-RSH-CAM gained 0.04 eV at +1, 0.08 eV at 0 and 0.25 eV at −1.", "The levels on the other site are only for information, and are from r²SCAN's energies in the first supercell, counted from HSE06's valence-band top. On Si2 it costs 0.31 eV less in mid-gap, and has (+1/0) at 5.17 eV; (0/−1) unsettled at 5.82 eV."]}, "run_times": {"this_property": ["Our DFT code, r²SCAN DFPT permittivity and Born charges with their ground state (40 atoms, 24 k-points, further k-points of its own for the field's response): 18 s on 16 vCPUs (AMD EPYC).", "Our DFT code, RPA@r²SCAN dielectric matrix at one q-point with its ground state (40 atoms, 2 k-points, 1,732 empty bands, 150 eV screening cutoff): 1.9 min on 16 vCPUs (Intel Xeon).", "Our DFT code, DD-RSH-CAM single point (40 atoms, 16 k-points): 2.8 min on 16 vCPUs (Intel Xeon).", "Our DFT code, DD-RSH-CAM's screened stand-in single point with band energies (40 atoms, 16 k-points, bands at 4 k-points): 5.3 min on 16 vCPUs (Intel Xeon).", "Our DFT code, r²SCAN single point (40 atoms, 24 k-points): 24 s on 4 vCPUs (Intel Xeon 6975P-C).", "Our DFT code, HSE06 single point with band energies (40 atoms, 16 k-points, bands at 4 k-points): 3.5 min on 16 vCPUs (AMD EPYC).", "Our DFT code, r²SCAN single point with band energies (40 atoms, 54 k-points, bands at 4 k-points): 43 s on 4 vCPUs (AMD EPYC 7R13).", "Our DFT code, r²SCAN DFPT Γ-point phonons, permittivity and Born charges with their ground state (40 atoms, 24 k-points, further k-points of its own for the field's response): 2.1 min on 16 vCPUs (AMD EPYC).", "pydefect, finite-size charge corrections, 39 runs: 1 to 4 s each on 4 vCPUs, summing to 89 s.", "Its runs, timed or not, include those on the perfect crystal, and the semilocal search for the defect's structures."]}}